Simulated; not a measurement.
{"formula": "CeC2", "space_group": "I4/mmm", "property": "altermagnetism and spin splitting", "method": {"name": "r²SCAN", "program": "dft", "known_error": "Its classing of a given order agreed with a second analysis for all 137 antiferromagnets in our tests, so it is as sure as the calculated order and structure."}, "notes": ["The remaining notes are on the crystal's structure and ground state.", "r²SCAN leaves the 4f electron of trivalent Ce at the Fermi level, which can make an insulator a metal. A partly filled 4f shell has several states in r²SCAN, and a calculation can end in one that is up to 0.1 eV per atom above the lowest.", "r²SCAN can give a metal moments that are too large, or that the real one lacks, and can choose the wrong order."], "values": {"is_altermagnet": false, "largest_spin_moment_within_a_sphere_μB": 0.73}, "measured": ["Measured: ordered moment 1.74 μB (for Ce, at 5 K, by neutron diffraction, on a powder).", "Measured: ordered moment 1.74 μB (for Ce, 5 K, neutron powder diffraction)."], "structure": {"cell": {"a": 3.812, "c": 6.394}, "sites": [["Ce", "2a", 0, 0, 0], ["C", "4e", 0, 0, 0.3984]], "relaxed_in": "r²SCAN", "starting_structure": "a measured one from the Crystallography Open Database"}, "ground_state": {"method": "r²SCAN", "program": "dft", "energy_above_hull_meV_per_atom": 0, "magnetic_order": "antiferromagnetic"}, "notes_on_the_results": {"notes": ["In the calculated order, spins are parallel out to 3.81 Å, and opposed in all of the Ce–Ce pairs at 4.18 Å and in none at 5.39 Å. The real crystal's pattern can be another.", "It isn't an altermagnet, since a translation takes one spin's atoms to the other's, which makes the two spins' bands the same at every k-point. None of the orders that were searched is one."]}}